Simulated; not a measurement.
{"step": "SiCl3I* → SiCl3* + I*", "face": "hexagonal MoSi₂(10-11)", "about": "Part of a network of reactions for the thermal atomic layer deposition of MoSi2 on itself. The slab was cut from the crystal at rev-vdW-DF2's lattice (a = 4.612, c = 6.600 Å), and is 6.8 Å thick, with its lowest 45% of atoms held and Si outermost. In rev-vdW-DF2 it had the lowest surface energy, by only 0.7%, of 24 endings of 6 low-index faces that aren't polar, each in its smallest cell, at chemical potentials midway between those of the film's equilibria with its two neighbouring solids. In rev-vdW-DF2's tests of this slab with Cl, CO and an adatom, a finer k-mesh than the energies' moved an energy of adsorption by up to 0.02 eV (1.5%), a wider cell (where the site was the same) by 0.02 eV (1.3%), and more held layers by 0.03 eV (2.0%), where the percentages are of those energies' mean size. The solid MoSi2 of a cycle's reactions is the usual form, against which this one's static energy is +0.028 eV an atom in rev-vdW-DF2. The film is taken to be this form of the crystal, though it may grow in another, or be amorphous.", "method": "Plane-wave PAW DFT in our DFT code. rev-vdW-DF2 made the structures and vibrations, from starts that learned potentials proposed, and r²SCAN+rVV10, optB88-vdW and RPBE are single points on those structures. optB88-vdW is close kin to rev-vdW-DF2, so their agreement shows little, and RPBE has no dispersion, so it binds large fragments too weakly. A star marks what is adsorbed. Each fragment is alone in its cell on a clean face, where a film that grows is crowded and rough. Energies are electronic, with no zero-point energy unless they say so. The slab is Mo18Si42, with its lowest 27 atoms held, in a cell of 1.07 nm² by 25 Å, with a dipole correction. Its k-mesh is 2×2 shifted for structures and 3×3 for energies, which are extrapolated from a Gaussian smearing of 0.2 eV. Each energy had a search for lower electronic states. rev-vdW-DF2's also tested for a magnet, and the other methods have spin only where it found one. Wavenumbers are with the slab held still, so by the reduced mass the stretch of a bond to one of its atoms is too low, by up to about half where that atom is much the lighter. Reactants and products are each at their lowest found, and apart, from runs that aren't among those timed here. For a metal complex that any cycle doses, a whole silane, H2, O2, O3 and N2O, that is only among the forms in which it lands from the gas. Free molecules and solids were relaxed in rev-vdW-DF2 too, in cells and meshes of their own, and each method has one cutoff for them and the slab. Atoms count as bonded within 1.22 times the sum of their covalent radii plus 0.1 Å, and hollows of different stacking aren't told apart.", "search": "The learned potential PET-MAD began 18 scans and 40 guesses with the bonds half made, and refined the lowest, which it also tried at 24 other places. Another learned potential climbed from 32 copies of the lowest tops. DFT tried 3 of the lowest paths, and a lower one may exist. Moves between sites and conformers are taken to be faster than the step. One calculator jumped between all these structures, which is the likely cause of any warning on its trajectory's energy.", "known_errors": ["Against 15 barriers of small molecules on Ru, Rh, Ir and NiAl, derived from measurements (three are those of functionals that match molecular beams, one of them RPBE), the mean absolute error was 0.41 eV (46% of the mean size) in rev-vdW-DF2, 0.50 (55%) in r²SCAN+rVV10, 0.35 (39%) in optB88-vdW and 0.16 (18%) in RPBE. On average rev-vdW-DF2 put the 7 from the gas 0.56 eV (77%) too low, the 5 splittings on the surface 0.29 eV (31%) too low and the 3 recombinations 0.28 eV (22%) too high. In rev-vdW-DF2, 29 differences between them of over 0.2 eV (0.87 on average) were 58% off, and 86% had the right sign. So rev-vdW-DF2 missed our pass mark (0.2 eV and 25%, with differences under 50% off and 85% right in sign). RPBE met it. Trends between faces are barely tested. No measured case had a halogen, a precursor or a large ligand, or was on Mo or a silicide.", "A random 162 steps were searched again on PET-MAD alone, about three times as hard and from another seed. In rev-vdW-DF2 its top was over 0.1 eV lower (about 14% of a typical barrier) in 24, and that much higher in 11. Only 10 of the lower ones were converged saddles that lead to the products, and those were at most 0.5 eV lower.", "As a test of the program alone, VASP made r²SCAN+rVV10 single points on the same structures for 1099 steps of smaller fragments without spin. Its barriers differed from our DFT code's by a mean 0.004 eV (0.6% of their mean size), and by at most 0.03."], "outcome": "The top is a saddle that was converged on DFT's forces, with a negative curvature along its mode. DFT relaxations from its two sides gave the structures before and after it. Those could stop at 0.05 eV/Å, so either may be a shelf and no true minimum.", "top_above_the_reactants_eV": {"rev-vdW-DF2": 0.32, "r²SCAN+rVV10": 0.42, "optB88-vdW": 0.35, "RPBE": 0.6, "range": "0.28 eV, 66% of their mean size (0.10 eV without RPBE)"}, "top_above_the_free_molecule_eV": {"rev-vdW-DF2": -0.22, "r²SCAN+rVV10": -0.13, "optB88-vdW": -0.3, "RPBE": 0.86, "range": "1.16 eV, 307% of their mean size (0.17 eV without RPBE)", "signs": "differ, but only by RPBE's"}, "reaction_energy_eV": {"rev-vdW-DF2": -1.09, "r²SCAN+rVV10": -1.16, "optB88-vdW": -1.04, "RPBE": -0.63, "range": "0.53 eV, 54% of their mean size (0.12 eV without RPBE)", "signs": "agree"}, "rates": {"about": "By transition-state theory, at kT/h over the highest in free energy of the top and the two sides, with no tunnelling, diffusion or count of equivalent paths. Where two fragments meet, a constant is per site, and is to be multiplied by both coverages. The adsorbate's atoms vibrate harmonically on a rigid slab, with imaginary modes and those under 50 cm⁻¹ raised to that, which understates the entropy of what is loosely bound.", "°C": [200, 300, 400], "forward": {"rev-vdW-DF2_zero_point_change_to_the_top_eV": -0.02, "rev-vdW-DF2_prefactor_over_the_top_at_300_°C_per_s": "4.0e+12", "log10_rate_constant_per_s": {"rev-vdW-DF2": [9.5, 10.0, 10.4], "r²SCAN+rVV10": [8.4, 9.1, 9.7], "optB88-vdW": [9.1, 9.7, 10.2], "RPBE": [6.4, 7.5, 8.3], "range": [3.1, 2.5, 2.1], "range_without_RPBE": [1.1, 0.9, 0.7]}}, "backward": {"rev-vdW-DF2_zero_point_change_to_the_top_eV": -0.02, "rev-vdW-DF2_prefactor_over_the_top_at_300_°C_per_s": "7.8e+12", "log10_rate_constant_per_s": {"rev-vdW-DF2": [-1.9, 0.7, 2.5], "r²SCAN+rVV10": [-3.8, -0.9, 1.2], "optB88-vdW": [-1.8, 0.8, 2.6], "RPBE": [-0.1, 2.2, 3.8], "range": [3.7, 3.1, 2.6], "range_without_RPBE": [2.0, 1.7, 1.4]}}, "from_the_gas": {"about": "Of an ideal gas that is trapped at every collision, and then either leaves or takes this step, on 15 sites a nm².", "collisions_per_site_and_s_at_10_Pa": [5000.0, 4500.0, 4200.0], "log10_chance_per_collision": {"rev-vdW-DF2": [-2.2, -2.4, -2.5], "r²SCAN+rVV10": [-3.2, -3.2, -3.2], "optB88-vdW": [-1.3, -1.7, -1.9], "RPBE": [-13.7, -11.9, -10.6], "range": [12.4, 10.2, 8.7], "range_without_RPBE": [1.9, 1.5, 1.3]}}}, "in_rev-vdW-DF2": {"apart": {"SiCl3I*": "no bond to the slab", "SiCl3*": "Si to 1 Si", "I*": "I to 1 Mo and 1 Si"}, "along_the_path": {"before": {"eV_against_the_top_on_the_structures_mesh": 0.0, "parting_Si2–I5_Å": 2.62, "bonded": "I to 1 Mo and 1 Si"}, "top": {"eV_against_the_top_on_the_structures_mesh": 0.0, "parting_Si2–I5_Å": 2.76, "bonded": "I to 1 Mo and 1 Si"}, "after": {"eV_against_the_top_on_the_structures_mesh": -1.34, "parting_Si2–I5_Å": 3.67, "bonded": "Si to 1 Si; I to 1 Mo and 1 Si"}}, "at_the_top": {"bonds_to_the_slab_Å": {"I5–Si(s)": [2.83], "I5–Mo(s)": [2.93]}, "own_bonds_Å": {"Cl1–Si2": 2.08, "Si2–Cl3": 2.07, "Si2–Cl4": 2.08, "Si2–I5": 2.76}, "bader_charge_e": -0.29, "bader_charges_e": {"Cl1": -0.72, "Si2": 2.08, "Cl3": -0.71, "Cl4": -0.73, "I5": -0.21}, "work_function_eV": {"clean": 5.07, "with_it": 5.31}, "d_band_centre_of_the_bonded_atoms_when_clean_eV": -0.1, "largest_move_of_a_slab_atom_Å": 0.75, "wavenumbers_cm-1": "25i 15 26 46 49 65 82 87 111 150 170 240 432 520 524", "structure_Å": "Cl1 0.00 0.00 3.26; Si2 -1.08 1.76 3.01; Cl3 -1.92 2.17 4.86; Cl4 0.27 3.29 2.64; I5 -3.42 1.34 1.62; Mo(s) -2.98 2.15 -1.17; Si(s) -5.76 0.58 0.21"}}, "notes": ["SiCl3I* is taken as it lands from the gas, with no full bond from its Si to the slab. A form with one may be much lower, and may be the one in which it lands on another face.", "In RPBE the reactant lies above the free molecule at this structure, so that method's rates here mean little."], "notes_on_the_results": {"doubts": ["I* moves an atom of the slab by 0.85 Å, so it doesn't simply lie on the face as that was cut."]}, "run_times": ["a search for a fragment's poses with the learned potential PET-MAD (65 atoms): 383 s on 16 vCPUs (AMD EPYC).", "a search for a step's saddles with the learned potential PET-MAD (65 atoms): 510 s on 16 vCPUs (AMD EPYC).", "rev-vdW-DF2 search for a saddle and its ends in our DFT code, with the learned potential PET-MAD choosing the steps (65 atoms): 1,433 s on 16 vCPUs (Intel Xeon).", "rev-vdW-DF2 relaxation of a slab in our DFT code (60 atoms): 35 s on 16 vCPUs (Intel Xeon).", "rev-vdW-DF2 single point on a slab in our DFT code, with a search for lower electronic states, 3 runs (60 to 65 atoms): 21 to 200 s each on 16 vCPUs (AMD EPYC, Intel Xeon).", "r²SCAN+rVV10 single point on a slab in our DFT code, with a search for lower electronic states, 2 runs (60 to 65 atoms): 94 to 118 s each on 16 vCPUs (Intel Xeon).", "optB88-vdW single point on a slab in our DFT code, with a search for lower electronic states, 2 runs (60 to 65 atoms): 38 to 43 s each on 16 vCPUs (AMD EPYC, Intel Xeon).", "RPBE single point on a slab in our DFT code, with a search for lower electronic states, 2 runs (60 to 65 atoms): 28 to 33 s each on 16 vCPUs (AMD EPYC, Intel Xeon).", "searches for saddles and their ends with a learned potential, and not DFT (65 atoms): 27 s on one shared H100.", "rev-vdW-DF2 force constants of an adsorbate by finite differences in our DFT code (65 atoms): 233 s on 16 vCPUs (AMD EPYC)."]}